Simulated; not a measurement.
{"formula": "VBr3", "space_group": "P-1", "property": "orbital make-up of the electronic states", "method": {"name": "r²SCAN+U+rVV10 (U = 1 eV on V), with Löwdin's projections of the states", "program": "our DFT code", "known_error": "In our tests on eleven compounds of Cr to Ni, VASP's U, which acts on other orbitals than our DFT code's, gave the d states 1 to 9 points more of the valence edge, in one made the lowest empty state another band's, and moved the d states' centre up by up to 0.4 eV and the anion's p down by up to 0.6 in the five where those were compared, while another choice of orbitals often changes a share by 10 to 60% of itself."}, "notes": ["Our DFT code projects the states on free atoms' orbitals, made orthogonal by Löwdin's method, and our own script averages over energy, so counts and shares are approximate.", "A shell's centre is the mean energy of the middle 80% of its filled states, over all its element's atoms, and its marks are the means around their 10% and 90% points. Its count includes its share of the bonds, so a formally empty shell has one too.", "Energies are from the valence-band top, and states are counted down to −17 eV. A shell may have gaps between its marks, so its centre is a mean and needn't be a level. Weight in a distant band can pull a mark far out, and the centre too.", "The U lowers the filled states of the shell that it acts on and raises the empty ones, so these figures depend on its size.", "The shares of the highest filled and the lowest empty state are means over any states that are degenerate with them. Those within 0.3 eV can differ, since a flatter band nearby can outweigh that state.", "The rest of the states lies in shells that aren't named, such as most elements' outer s, or in no orbital, as between the atoms. Most metals' empty p shells aren't projected on, so their neighbours' counts and shares take in part of that weight.", "These states are calculated without spin–orbit coupling, which would split Br 4p.", "The remaining notes are on the crystal's structure and ground state.", "In our tests on five chlorides and bromides, the gap in r²SCAN with a U was up to 1.5 eV too narrow.", "r²SCAN+U+rVV10 can choose the wrong magnetic order, or give one to a crystal that really has none.", "With a U, an order of the d orbitals can distort a crystal far more than it really does."], "caution": "The crystal's structure or ground state is in some doubt; see the notes after the results.", "structure": {"cell": {"a": 6.395, "b": 6.395, "c": 7.148, "alpha": 90.1, "beta": 116.46, "gamma": 118.97}, "sites": [["V", "2i", 0.1714, 0.3291, 0.0008], ["Br", "2i", 0.0097, 0.4313, 0.2367], ["Br", "2i", 0.3057, 0.08, 0.2385], ["Br", "2i", 0.3384, 0.2735, 0.7612]], "relaxed_in": "r²SCAN+U+rVV10 (U = 1 eV on V)", "starting_structure": "a calculated one from the Materials Cloud three-dimensional crystals database, as copied in the data set Massive Atomic Diversity"}, "values": {"filled_shells": {"V 3d": {"electrons_per_atom": 3.5, "centre_eV": -1.89, "lower_mark_eV": -4.2, "upper_mark_eV": -0.4}, "Br 4p": {"electrons_per_atom": 5.4, "centre_eV": -2.44, "lower_mark_eV": -4.0, "upper_mark_eV": -0.9}}, "shares_within_0.3_eV_of_the_valence_band_top_percent": {"V 3d": 51, "Br 4p": 49, "the rest": 1}, "shares_within_0.3_eV_of_the_conduction_band_bottom_percent": {"V 3d": 84, "Br 4p": 15, "the rest": 1}, "shares_of_the_highest_filled_state_percent": {"Br 4p": 52, "V 3d": 47, "the rest": 1}, "shares_of_the_lowest_empty_state_percent": {"V 3d": 81, "Br 4p": 17, "the rest": 1}, "other_spins_edge_below_the_valence_band_top_eV": 0.67, "other_spins_edge_above_the_conduction_band_bottom_eV": 1.2, "top_and_bottom_have_opposite_spins": false}, "ground_state": {"method": "r²SCAN+U+rVV10", "program": "our DFT code", "energy_above_hull_meV_per_atom": 0, "magnetic_order": "ferromagnetic", "kind_of_order_is_decided_in_this_method": false}, "notes_on_the_results": {"notes": ["The remaining notes are on the crystal's structure and ground state.", "The crystal's relaxation began in space group R-3 with 8 atoms in the primitive cell, and didn't keep that symmetry.", "Only estimates put some other structures of this formula higher, so one may still be lower. They rest partly on a stored DFT result in our DFT code's r²SCAN+U, shifted by a fit to the scale of our DFT code's r²SCAN+U+rVV10, and partly on structures that a learned potential relaxed, and DFT didn't.", "The magnetic order is undecided, since the lowest states are too close to rank with confidence.", "The gap depends on the order: in r²SCAN+U+rVV10 and on the same k-points, another state, with opposed spins and no net moment, has a gap that is 0.31 eV wider.", "The electrons with a U may settle in several states, and this is the lowest that a search found in this cell."]}, "run_times": {"this_property": ["Our DFT code, r²SCAN+U+rVV10 single point with density of states (8 atoms, 180 k-points, 1,188-point k-mesh for the density of states, spin-polarised): 51 s on 16 vCPUs (AMD EPYC)."]}}